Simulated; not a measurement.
{"material": "5 layers of WS₂, stacked as AbA CaC AbA BaB AbA", "series": ["5 layers of WS₂: the stacking changes"], "method": "Plane-wave PAW DFT in VASP, with static nuclei and a dipole correction, for a free-standing stack. It's relaxed in r²SCAN+rVV10 at 380 eV and 12×12 k-points, and again in each of rev-vdW-DF2, optB86b-vdW and LDA, on that method's own lattice. The lattice is the lone layer's. HSE06-D3(BJ) gives single points on the r²SCAN+rVV10 structures, at 350 eV and 6×6 k-points. Levels are generalised Kohn–Sham ones, on the mesh and the lines of symmetry, or for HSE06 on its mesh and at the main method's edges and valleys. Spin–orbit coupling is left out unless it's named, and starts with spin were tried in r²SCAN+rVV10. Each layer's type of structure is assumed, and it may never have been made in that form. The stacking is chosen, and keeps its threefold symmetry. It needn't be the lowest. The FFT grids are set by hand, so that compared runs share them, and VASP warns wherever one is under its accurate size.", "definitions": "A stacking's letters are its planes' sites from the bottom, with capitals for the anions and a space between layers. Two layers are parallel if the sites run the same way from the first plane of each to its second. The binding energy is against the layers alone on the same lattice, per area of one interface, and a spacing is between the facing planes of atoms. The potential's step is the electrostatic potential in the vacuum above less that below, and so is positive where the dipole points up. An electron's vacuum level is that much higher below than above. The polarisation is the dipole per area, which is ε₀ times the step. The moved electrons are those that cross the middle of a gap as the layers are put together.", "known_errors": ["Against measurements, r²SCAN+rVV10's mean absolute error, as a share of their mean, is 16% for the steps of BN's and four dichalcogenides' parallel stacks of 2 to 6 layers (chiefly Wang et al., arXiv:2108.07659, and Cao et al., arXiv:2407.20303; 14 values, mostly too low; 18% in changes between like cases, with 13 of 16 the right way; mark met); 0.3% for hexagonal layers' lattice constants, against their bulk crystals' (11 values, mostly too high; 2.2% in changes between like cases, with 53 of 53 the right way; mark met); 1.6% for the distances between layers' middles, against their bulk crystals' (13 values, mostly too high; 3.4% in changes between like cases, with 67 of 67 the right way; mark met). The marks are our own, and were set beforehand.", "r²SCAN+rVV10's steps are 10% off measured ones in bilayers and 20% in thicker stacks, for BN and dichalcogenides. It puts MoS₂'s above those of WS₂, MoSe₂ and WSe₂, where the one study of all four puts it lowest.", "The LDA has no long-range dispersion. Its binding energies in an early sample of bilayers differ from r²SCAN+rVV10's by 34% (144 cases, mostly below, and 50% at worst).", "Band edges and gaps weren't checked against measurements. These methods' gaps, HSE06's included, are usually under a free layer's quasiparticle gap."], "layers": [{"layer": "WS₂", "structure": "trigonal prismatic (H)", "r²SCAN+rVV10": {"own_lattice_constant_A": 3.173, "strain_percent": 0.0, "size_of_its_own_step_V": 0.0}}], "each_layer_against_the_one_below": ["parallel", "parallel", "antiparallel", "antiparallel"], "lattice_constant_A": {"r²SCAN+rVV10": 3.173, "rev-vdW-DF2": 3.17, "optB86b-vdW": 3.168, "LDA": 3.131}, "binding_energy_meV_per_A2": {"r²SCAN+rVV10": 22.52, "LDA": 12.38}, "spacings_from_the_bottom_A": {"r²SCAN+rVV10": [3.128, 3.118, 3.126, 3.135], "rev-vdW-DF2": [3.051, 3.05, 3.055, 3.056], "optB86b-vdW": [3.068, 3.066, 3.075, 3.077], "LDA": [2.938, 2.942, 2.952, 2.949]}, "potential's_step_mV": {"r²SCAN+rVV10": -1.0, "rev-vdW-DF2": -0.1, "optB86b-vdW": -0.2, "LDA": 0.8, "HSE06-D3(BJ)": -1.2}, "methods_agree_on_its_sign": "too small to tell", "polarisation_pC_per_m": {"r²SCAN+rVV10": -0.009, "rev-vdW-DF2": -0.001, "optB86b-vdW": -0.002, "LDA": 0.007, "HSE06-D3(BJ)": -0.011}, "rise_of_the_mean_potential_at_the_atoms_from_each_layer_to_the_next_mV": {"r²SCAN+rVV10": [60.9, -55.0, -0.9, -6.9], "rev-vdW-DF2": [68.5, -60.8, -0.8, -8.1], "rev-vdW-DF2 with spin–orbit coupling": [68.0, -60.3, -1.0, -8.2], "optB86b-vdW": [63.9, -57.2, -0.9, -7.1], "LDA": [90.5, -78.5, -1.1, -11.8], "HSE06": [54.5, -49.4, -0.7, -6.2]}, "electrons_moved_up_across_each_gap_1e12_per_cm2": {"r²SCAN+rVV10": [-1.75, 1.73, -0.02, 0.07]}, "gap_eV": {"r²SCAN+rVV10": 1.245, "rev-vdW-DF2": 1.071, "rev-vdW-DF2 with spin–orbit coupling": 0.969, "optB86b-vdW": 1.104, "LDA": 0.948, "HSE06": 1.688}, "valence_and_conduction_edges_against_the_vacuum_above_eV": {"r²SCAN+rVV10": [-5.34, -4.095], "rev-vdW-DF2": [-5.379, -4.308], "rev-vdW-DF2 with spin–orbit coupling": [-5.373, -4.405], "optB86b-vdW": [-5.349, -4.245], "LDA": [-5.305, -4.357], "HSE06": [-5.542, -3.853]}, "their_places": {"r²SCAN+rVV10": ["Γ, with 5%, 22%, 38%, 28% and 6% on the layers from the bottom", "0.53 of the way from Γ to K, with 8%, 27%, 30%, 26% and 9% on the layers from the bottom"], "rev-vdW-DF2 with spin–orbit coupling": ["Γ, with 4%, 21%, 38%, 29% and 7% on the layers from the bottom", "0.53 of the way from Γ to K, with 14%, 44%, 30%, 8% and 4% on the layers from the bottom"], "HSE06": ["Γ, with 5%, 23%, 38%, 28% and 6% on the layers from the bottom", "K, with 0%, 100%, 0%, 0% and 0% on the layers from the bottom"]}, "r²SCAN+rVV10_structure": {"cell_A": [[2.7482, -1.5867, 0.0], [2.7482, 1.5867, 0.0], [0.0, 0.0, 43.0]], "fractional_positions": {"S": "0.0000 0.0000 0.1727; 0.0000 0.0000 0.2455; 0.6667 0.6667 0.3182; 0.6667 0.6667 0.3910; 0.0000 0.0000 0.4635; 0.0000 0.0000 0.5363; 0.3333 0.3333 0.6090; 0.3333 0.3333 0.6818; 0.0000 0.0000 0.7547; 0.0000 0.0000 0.8275", "W": "0.3333 0.3333 0.2091; 0.0000 0.0000 0.3546; 0.3333 0.3333 0.4999; 0.0000 0.0000 0.6454; 0.3333 0.3333 0.7911"}}, "run_times": ["r²SCAN+rVV10 relaxation in VASP, 3 runs (3 atoms): 62 to 98 s each on 8 vCPUs (AMD EPYC).", "r²SCAN+rVV10 relaxation in VASP (15 atoms): 724 s on 16 vCPUs (AMD EPYC).", "r²SCAN+rVV10 single point and bands in VASP (15 atoms): 361 s on 32 vCPUs (AMD EPYC).", "rev-vdW-DF2 relaxation in VASP, 3 runs (3 to 15 atoms): 80 to 439 s each on 8 vCPUs (AMD EPYC).", "rev-vdW-DF2 single point and bands in VASP (15 atoms): 248 s on 16 vCPUs (Intel Xeon).", "rev-vdW-DF2 single point and bands with spin–orbit coupling in VASP (15 atoms): 1,046 s on 32 vCPUs (AMD EPYC).", "optB86b-vdW relaxation in VASP, 3 runs (3 to 15 atoms): 68 to 804 s each on 8 vCPUs (AMD EPYC).", "optB86b-vdW single point and bands in VASP (15 atoms): 298 s on 16 vCPUs (AMD EPYC).", "LDA relaxation in VASP, 3 runs (3 to 15 atoms): 35 to 1,144 s each on 8 vCPUs (AMD EPYC).", "LDA single point and bands in VASP (15 atoms): 274 s on 16 vCPUs (AMD EPYC).", "r²SCAN+rVV10 single points with spin in VASP (15 atoms): 1,356 s on 16 vCPUs (AMD EPYC).", "r²SCAN+rVV10 single points of the layers, together and alone, in VASP (15 atoms): 715 s on 16 vCPUs (AMD EPYC).", "HSE06-D3(BJ) single point in VASP (15 atoms): 1,376 s on 32 vCPUs (AMD EPYC)."]}